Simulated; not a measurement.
{"formula": "SrCaMg2Ni", "space_group": "P4/mmm", "property": "Bader charges", "method": {"name": "r²SCAN, with Bader's analysis of the density", "program": "our DFT code", "known_error": "In our tests on over 100 crystals, our DFT code's and VASP's mean charges of an element differed by 0.01 e in the median, and by about 0.3 e at most, in perchlorates, where our DFT code's match a calculation with all the electrons."}, "notes": ["A Bader charge is not an oxidation state: in a salt it's usually smaller, and in an alloy it also counts how the atoms share the space.", "Our own script averages the atoms' charges, and gives any maximum of the density on a bond between two like atoms of a non-metal or metalloid to those atoms."], "caution": "Some of these results are doubtful; see the notes after them.", "values": {"mean_charges_e": null}, "structure": {"cell": {"a": 5.169, "c": 5.197}, "sites": [["Sr", "1a", 0, 0, 0], ["Ca", "1c", 0.5, 0.5, 0], ["Mg", "2e", 0, 0.5, 0.5], ["Ni", "1d", 0.5, 0.5, 0.5]], "relaxed_in": "r²SCAN", "starting_structure": "a calculated one from the Alexandria database"}, "ground_state": {"method": "r²SCAN", "program": "our DFT code", "energy_above_hull_meV_per_atom": 102, "magnetic_order": "ferromagnetic"}, "notes_on_the_results": {"notes": ["A run for this analysis departs from the ground state's: a moment differs by 0.57 μB. So one of the two isn't converged, or they are in different states. For that reason its figures, which follow, don't count as the crystal's values.", "Bader charges, in e, as each element's mean: Sr +1.11, Ca +1.12, Mg +0.79 and Ni −3.82.", "The atoms' regions have mean volumes, in Å³, of: Sr 26.3, Ca 17.6, Mg 18.5 and Ni 58.0.", "The remaining notes are on the crystal's structure and ground state.", "DFT often gives a metal weak moments that the real one lacks, so this one's may not be real."]}, "run_times": {"this_property": ["Our DFT code, r²SCAN single point with Bader charges (5 atoms, 600 k-points, spin-polarised): 6.7 min on 4 vCPUs (Intel Xeon)."]}}